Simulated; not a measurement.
{"formula": "LaEuPt2Ge4", "space_group": "Amm2", "property": "relaxed structure and formation energy", "method": {"name": "r²SCAN", "program": "dft", "known_error": "On alloys and other crystals with few anions or none in our tests, it missed measured formation enthalpies by 0.05 eV per atom and volumes by 1.5% on average. Its competing phases and elements may have used any of our builds. Put on one zero, their energies agreed within 0.13 meV per atom in nine of ten, but about one magnetic run in fifty ended in another state."}, "notes": ["A learned potential took the relaxation's first steps, and DFT finished it. No distortion of lower symmetry was looked for, except any that an order of spins or orbitals brings, so the crystal may be unstable against one.", "The values with spin–orbit coupling rest on a further run, with no atom moved and the spins started along c. All the others leave it out.", "The hull is built from a list of measured and predicted phases of these elements, in the same method. Most of those were relaxed by a learned potential and then loosely by DFT, which in a few left the potential's cell as it was.", "In our tests the cohesive energies of 22 transition metals missed by 0.4 eV per atom on average, and a compound carries its elements' errors in proportion.", "The states at the Fermi level are averaged over about 0.1 eV.", "A label such as Pt1 counts that element's sites, in the structure's order.", "r²SCAN puts Eu's filled 4f levels too high, which narrows the gap of a compound of divalent Eu or closes it, and its volume can be 5% too small.", "r²SCAN can choose the wrong magnetic order in a metal."], "structure": {"cell": {"a": 4.404, "b": 4.415, "c": 17.302}, "sites": [["La", "2a", 0, 0, 0], ["Eu", "2b", 0.5, 0, 0.2166], ["Pt", "2a", 0, 0, 0.7884], ["Pt", "2b", 0.5, 0, 0.4299], ["Ge", "2a", 0, 0, 0.3583], ["Ge", "2a", 0, 0, 0.6465], ["Ge", "2b", 0.5, 0, 0.5725], ["Ge", "2b", 0.5, 0, 0.8576]], "relaxed_in": "r²SCAN", "before_relaxation": {"source": "a calculated one from the Open Quantum Materials Database", "space_group": "Amm2", "cell": {"a": 4.426, "b": 4.398, "c": 17.454}, "sites": [["La", "2a", 0, 0, 0], ["Eu", "2b", 0.5, 0, 0.2174], ["Pt", "2a", 0, 0, 0.7867], ["Pt", "2b", 0.5, 0, 0.4312], ["Ge", "2a", 0, 0, 0.3586], ["Ge", "2a", 0, 0, 0.6459], ["Ge", "2b", 0.5, 0, 0.5728], ["Ge", "2b", 0.5, 0, 0.856]]}}, "values": {"formation_energy_eV_per_atom": -0.93, "energy_above_hull_meV_per_atom": 0, "cohesive_energy_eV_per_atom": 5.05, "band_gap_eV": 0.0, "states_at_fermi_level_per_eV_per_atom": 0.54, "unenhanced_sommerfeld_coefficient_mJ_per_K2_per_mol_of_atoms": 1.28, "density_g_per_cm3": 9.59, "volume_Å3_per_atom": 21.03, "magnetic_order": "antiferromagnetic", "kind_of_order_is_decided_in_this_method": true, "net_moment_μB_per_formula_unit": 0.0, "formation_energy_with_spin_orbit_eV_per_atom": -0.925, "band_gap_with_spin_orbit_eV": 0.0, "states_at_fermi_level_with_spin_orbit_per_eV_per_atom": 0.61, "dimensions_of_bonding": 3, "is_polar": true, "nearest_neighbours_Å": {"Pt–Ge": 2.46, "Eu–Ge": 3.29, "La–Ge": 3.3}, "neighbours": {"La": "10 Ge (4 at 3.30 and 6 at 3.36 Å) and 4 Pt at 3.35 Å", "Eu": "10 Ge at 3.29 to 3.35 Å and 4 Pt at 3.36 Å", "Pt1": "5 Ge (1 at 2.46, 2 at 2.51 and 2 at 2.52 Å) and 4 Eu at 3.36 Å", "Pt2": "5 Ge (1 at 2.47, 2 at 2.53 and 2 at 2.54 Å) and 4 La at 3.35 Å", "Ge1 and Ge4": "4 Pt at 2.51 to 2.54 Å, 4 Ge at 3.12 Å, 2 Eu at 3.29 to 3.30 Å and 2 La at 3.30 Å", "Ge2": "1 Pt at 2.46 Å, 2 Ge at 2.55 Å, 4 Eu at 3.35 Å and 2 La at 3.36 Å", "Ge3": "1 Pt at 2.47 Å, 2 Ge at 2.55 Å, 2 Eu at 3.33 Å and 4 La at 3.36 Å"}, "shortest_distances_of_other_pairs_Å": {"Pt–Pt": 3.96}, "lowest_mixture_of_other_formulas": [{"formula": "EuPtGe2", "space_group": "Cmcm", "share_of_atoms": 0.5, "formation_energy_eV_per_atom": -0.849, "structure_is_by_analogy": true}, {"formula": "LaPtGe2", "space_group": "Cmcm", "share_of_atoms": 0.5, "formation_energy_eV_per_atom": -1.011, "structure_is_by_analogy": true}], "energy_above_that_mixture_meV_per_atom": 0}, "notes_on_the_results": {"notes": ["The formation energy is relative to double hcp La, distorted bcc Eu (antiferromagnetic in r²SCAN), fcc Pt and diamond Ge.", "Another structure of this formula, one built by analogy with a form of LaTmIr₂Ge₄, in space group Immm, lies 2 meV per atom above the crystal, which counts as a tie, and its volume is about 3% smaller.", "The relaxed crystal is itself among the listed phases, one from OQMD."]}, "run_times": {"relaxation_and_ground_state": ["The learned potential PET-OMat, first guess at the structure, which DFT may not use (8 atoms): 10 s on 4 vCPUs (AMD EPYC).", "r²SCAN single point, 5 runs (8 atoms, spin-polarised): from 8 s (64 k-points) to 17 s (288 k-points, light settings) on 4 vCPUs (AMD EPYC), summing to 72 s.", "r²SCAN single point, 8 runs (spin-polarised): from 10 s (16 atoms, 108 k-points, light settings) to 1.7 min (16 atoms, 144 k-points, light settings) on 16 vCPUs, summing to 5.2 min.", "r²SCAN relaxation, 4 runs (spin-polarised): from 24 s (8 atoms, 540 k-points, 4 steps) to 2.4 min (16 atoms, 288 k-points, 4 steps) on 16 vCPUs, summing to 4.6 min.", "r²SCAN single point with band energies (16 atoms, 288 k-points, bands at 205 k-points, spin-polarised): 82 s on 16 vCPUs (AMD EPYC).", "r²SCAN single point with density of states (16 atoms, 50 k-points, 400-point k-mesh for the density of states, spin-polarised): 42 s on 16 vCPUs (Intel Xeon).", "r²SCAN+SOC single point with density of states (16 atoms, 50 k-points, 400-point k-mesh for the density of states): 59 s on 16 vCPUs (AMD EPYC).", "Together these used 3.5 vCPU-hours."]}}